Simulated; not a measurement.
{"formula": "Ga2Te2S", "space_group": "Cc", "property": "refractive index and optical absorption", "method": {"name": "r²SCAN+rVV10 by independent particles, moved to HSE06's gap, without excitons, local fields, phonons or spin–orbit coupling", "program": "dft", "known_error": "In our tests on 54 crystals with direct gaps over 1.2 eV, it missed the refractive index measured below the gap by 3% on average, while Abbe numbers were about a quarter too high, and absorption near the edge was often only half the measured."}, "notes": ["If p, d or f levels of Te form a band edge, spin–orbit coupling mixes them, which can shrink the spread between polarisations.", "The onsets share the error of HSE06's gap. In our tests on 150 semiconductors to which it gave 1 to 4 eV, HSE06 missed the measured gap by 0.3 eV on average, and was up to about 1 eV too narrow in ionic ones.", "The remaining notes are on the crystal's structure and ground state.", "The gap in r²SCAN+rVV10 is typically 20 to 30% too narrow, by our tests.", "With spin–orbit coupling a gap in r²SCAN+rVV10 is usually too narrow, so it needn't be nearer the real one than the gap without."], "caution": "Some of these results are doubtful; see the notes after them.", "values": {"refractive_index_at_long_wavelengths": 2.81, "electronic_permittivity": 7.91, "refractive_index_at_589_nm": 3.27, "refractive_index_at_589_nm_by_polarisation": {"at 29° from a": 3.03, "at 60° from c": 3.28, "along b": 3.47}, "birefringence_at_long_wavelengths": 0.194, "birefringence_at_589_nm": 0.439, "abbe_number": null, "onset_of_direct_absorption_at_1_per_μm_eV": 1.88, "onset_above_band_gap_eV": 0.14, "onset_of_direct_absorption_at_10_per_μm_eV": 2.49, "direct_absorption_at_589_nm_per_μm": 2.5, "efficiency_of_an_ideal_solar_cell_0.5_μm_thick_by_direct_absorption_percent": 23.5}, "structure": {"cell": {"a": 12.02, "b": 7.522, "c": 7.362, "beta": 120.33}, "sites": [["Ga", "4a", 0, 0.0523, 0], ["Ga", "4a", 0.1761, 0.4029, 0.5117], ["Te", "4a", 0.0285, 0.3959, 0.1026], ["Te", "4a", 0.2111, 0.1152, 0.7153], ["S", "4a", 0.3703, 0.4449, 0.1327]], "relaxed_in": "r²SCAN+rVV10", "starting_structure": "a calculated one from the Open Quantum Materials Database"}, "ground_state": {"method": "r²SCAN+rVV10", "program": "dft", "energy_above_hull_meV_per_atom": 52, "magnetic_order": "none"}, "notes_on_the_results": {"notes": ["Every transition is moved up by 0.43 eV, which makes the least direct gap 1.75 eV, as in HSE06. That is also its band gap, to within 0.02 eV.", "The transition across r²SCAN+rVV10's least direct gap, at Γ, is allowed: its Kane energy 2|p|²/m is 1.47 eV, as a mean over polarisations. That is summed over the 2 transitions within about 0.03 eV of the lowest.", "Some polarisation reaches 1 per μm at 1.78 eV, and at 2.16 eV all of them do, a spread of 0.38 eV. The first polarisation lies at 7° from c and the last nearly perpendicular to the bc plane, 89° apart.", "Up to 9 eV, the mean ε₂, smoothed by 0.1 eV, has a peak of 12 at 5.4 eV.", "Light of 589 nm lies above the direct gap, so the index there is the real part of a complex one, which we haven't tested and which can change fast with the wavelength. The mean index rises by 0.2461 from 656 to 486 nm, for an Abbe number of 9.2, which doesn't count, since the crystal absorbs at or near those wavelengths.", "Sunlight (AM1.5G) offers 21.2 mA/cm² above the band gap of 1.74 eV, of which a film 500 nm thick on a mirror, with no reflection at its front, absorbs 17.7. With only the radiative loss of a perfect absorber with that gap, a film's efficiency would be 23.5%.", "Spin–orbit coupling, which is left out, narrows the least direct gap by 0.13 eV, and may move the onsets by as much.", "The remaining notes are on the crystal's structure and ground state.", "Another structure of this formula, one from OQMD in space group Cc too but with its atoms arranged differently, lies 19 meV per atom below the crystal."]}, "run_times": {"this_property": ["HSE06 single point with band energies (10 atoms, 60 k-points, bands at 3 k-points): 58 s on 16 vCPUs (Intel Xeon).", "r²SCAN+rVV10 single point with independent-particle optics (10 atoms, 60 k-points, 116 bands, k·p interpolation between the k-points): 2.4 min on 4 vCPUs (Intel Xeon).", "r²SCAN+rVV10 single point with independent-particle optics (10 atoms, 60 k-points, 1 k-point for the optics, 17 empty bands): 1.8 min on 4 vCPUs (Intel Xeon).", "Together these used 32 vCPU-minutes."]}}